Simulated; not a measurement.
{"formula": "ZnAlAsSe", "space_group": "R3m", "property": "surface energy and band edges", "of": {"face": "(1 1 -2 0)", "termination": "ZnAlAsSe, with ZnAlAsSe at 2.01 Å beneath it as cut"}, "method": {"name": "r²SCAN on a slab, with HSE06 for the band edges that are marked so", "program": "dft", "known_error": "In our tests on ten faces, ionisation energies were on average 0.4 eV off in HSE06 and 0.8 in r²SCAN, and up to 1.1 and 1.7 too low (MgO), and seven faces' affinities 0.3 and 0.4 eV off on average, and up to 0.9 and 1.2; the surface energy is untested."}, "notes": ["The cut breaks 4.4 Al–As (2.44 Å) and 4.4 Zn–Se (2.49 Å) bonds per nm², for the two new faces together.", "The slab is bare and stoichiometric. A learned potential (PET-OMat) chose its cut and starting positions, from which r²SCAN relaxed it, with its middle held. A reconstruction may have been missed.", "The remaining notes are on the crystal's structure and ground state.", "The gap in r²SCAN is typically 20 to 30% too narrow, by our tests."], "structure": {"cell": {"a": 4.011, "c": 19.629}, "sites": [["Zn", "3a", 0, 0, 0], ["Al", "3a", 0, 0, 0.496], ["As", "3a", 0, 0, 0.1234], ["Se", "3a", 0, 0, 0.6205]], "relaxed_in": "r²SCAN", "starting_structure": "a calculated one, made by putting other elements into a structure from the Materials Project or the Crystallography Open Database and relaxing it with the learned potential PET-OMat", "slab": {"atoms": 40, "thickness_A": 20.1, "surface_cell": {"a": 6.94, "b": 6.95, "gamma": 109.5}}}, "values": {"surface_energy_J_per_m2": 0.64, "ionisation_energy_eV": 5.71, "electron_affinity_eV": 3.71, "ionisation_energy_hse06_eV": 5.95, "electron_affinity_hse06_eV": 3.53, "gap_at_face_eV": 2.0, "tensile_surface_stress_averaged_over_directions_N_per_m": 0.4, "outer_atoms_move_out_from_slab_middle_A": {"Zn": -0.47, "Al": -0.5, "As": 0.25, "Se": 0.11}}, "ground_state": {"method": "r²SCAN", "program": "dft", "energy_above_hull_meV_per_atom": 1, "magnetic_order": "none"}, "run_times": {"this_property": ["The learned potential PET-OMat, first guess at the structure, which DFT may not use (4 atoms): 8 s on 4 vCPUs (AMD EPYC).", "The learned potential PET-OMat, screening and relaxations of candidate slabs, 5 runs (at most 128 atoms): from 31 s (1 face) to 2.1 min (12 faces) on 16 vCPUs, summing to 4.8 min.", "r²SCAN relaxation in a fixed cell, 2 runs (9 k-points, cell with vacuum): 25 s (28 atoms, 4 steps) and 34 s (40 atoms, 5 steps) on 16 vCPUs (AMD EPYC).", "r²SCAN single point, 10 runs: from 4 s (4 atoms, 108 k-points) to 98 s (4 atoms, 2,450 k-points) on 4 vCPUs (AMD EPYC), summing to 4.5 min.", "r²SCAN single point, 10 runs: from 22 s (40 atoms, 9 k-points, cell with vacuum) to 3.9 min (56 atoms, 49 k-points, cell with vacuum) on 16 vCPUs (AMD EPYC), summing to 15 min.", "r²SCAN single point with band energies (40 atoms, 9 k-points, bands at 20 k-points, cell with vacuum): 52 s on 16 vCPUs (AMD EPYC).", "r²SCAN single point with band energies (4 atoms, 108 k-points, bands at 1 k-point): 3 s on 4 vCPUs (AMD EPYC).", "HSE06 single point (4 atoms, 108 k-points): 9 s on 16 vCPUs (AMD EPYC).", "HSE06 single point (28 atoms, 4 k-points, cell with vacuum): 4.2 min on 16 vCPUs (AMD EPYC).", "Together these used 7.2 vCPU-hours.", "These runs were for 6 cuts of its faces together."]}}